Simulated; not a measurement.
{"molecule": "Co(CF3)(CO)3", "what": "How tricarbonyl(trifluoromethyl)cobalt ionises, takes up an electron and breaks into ions, in the gas", "formula": "C4CoF3O3", "ligands": {"CF3": "trifluoromethyl", "CO": "carbonyl"}, "about": "Each species is calculated as one molecule in vacuum, in its lowest form found. Molecules are chosen to fill series, and some have never been made.", "series": ["The ions of Co(CO)3X, in the gas", "Ions by the loss of X from Co(CO)3X, in the gas", "Ions by the loss of CO from Co(CO)3X, in the gas"], "method": {"program": "PySCF 2.15.1, with density fitting. Our own code converges most of its orbitals, by direct minimisation, moves the atoms, and does some of its sums in a faster order.", "structures": "Relaxed in ωB97X-D3(BJ) and def2-TZVP (def2-SVP on C and H past 12 atoms), with core potentials beyond Kr, and with diffuse s and p functions for an anion. Differences of its forces gave the harmonic vibrations. Hirshfeld's charges and spins rest on spherical, spin-restricted Hartree–Fock atoms in their ground configurations, with fractional fillings.", "search": "A neutral's shapes, conformers and spins were searched with the learned potential OrbMol-v2, and then with DFT. Each ion was relaxed in its likely spins, first in def2-SVP, from the neutral's structure, from forms that the potential proposed and, with up to 8 atoms, from stretched and bent ones. It's the lowest form that any start reached, even if its bonds changed. Other isomers weren't searched for, and may lie lower. For Co(CF3)(CO)2⁺, a low form with other bonds that the search had passed over was then tried in ωB97M-V. Whatever its spin, such a further form is given only if, with the shared terms, it's over 0.05 eV below the first in ωB97M-V, and below it in another functional too.", "energies": "Differences of single points on those structures, with all electrons and scalar relativity (X2C), in x2c-TZVPPall with diffuse s, p and d functions (on H, x2c-TZVPall with a diffuse s). Each electronic state is the lowest found in ωB97X-D3(BJ), and the other methods start from it. Open shells are unrestricted, and so is a singlet where that was found to lower it. The main method is ωB97M-V, whose VV10 term is added after convergence, and B2GP-PLYP is a double hybrid. Each species has the spin that is lowest in ωB97M-V, unless all three other functionals put another lower. PBE0, and r²SCAN more so, tend to spread a hole or an extra electron too widely, which makes such ions too stable. An anion counts only if it holds its electron, in ωB97M-V and at its own structure, since the energy of one that doesn't depends on the basis.", "shared_terms": "Every method's value includes the same spin–orbit shift, from two-component X2C with Boettger's screening, in a split-valence basis, with 30% exact and 70% non-collinear Slater exchange, whose spin part is scaled where a transition metal's spin would otherwise change. In tests that scaling itself lowered a state by up to 0.14 eV (2% of an ionisation energy), and which states had it isn't recorded. The shift can also miss much of a degenerate level's lowering, which matters most in small radicals of heavy metals. Adiabatic values and thresholds are for 0 K, with the same unscaled zero-point energies. Vertical ones have none. An affinity is positive where the anion lies below the neutral.", "neutrals_whose_search_was_refined_in_PBE0-D3(BJ)_in_dft": ["Co(CF3)(CO)3", "Co(CO)3", "CF3", "CO"]}, "checks_against_measurements": ["On 24 measured vertical ionisation energies of transition metals' compounds (d⁰ and d¹⁰ halides and oxides, metallocenes and two carbonyls), ωB97M-V is off by a mean of 0.22 eV (2.3%), which passes the limit of 5% that was set beforehand, as do its trends. It had no case like this one, so this counts as unchecked.", "On 23 measured adiabatic ionisation energies of transition metals' compounds (small oxides, carbonyls, Cp compounds and three monofluorides), ωB97M-V is off by a mean of 0.22 eV (2.9%), which passes the limit of 5% that was set beforehand, as do its trends. It had no case like this one, so this counts as unchecked.", "On 36 measured adiabatic electron affinities of transition metals' compounds (mostly oxides and carbonyls, with only two halides), ωB97M-V is off by a mean of 0.20 eV (9.8%), which passes the limit of 12% that was set beforehand, as do its trends. It had no case like this one, so this counts as unchecked.", "On 14 measured vertical detachment energies (two thirds of them of metal halides' closed-shell anions), ωB97M-V is off by a mean of 0.13 eV (2.7%), but that is too few to judge. It gave no value for 1 more. Its mean signed error is -2.0%, and its largest is 0.22 eV. Its differences between related molecules are 17% off, and 5 of the 5 that are clearly not zero have the right sign. The other methods' mean errors are PBE0-D3(BJ) 11.1% on 14, r²SCAN-D4 15.0% on 14, B2GP-PLYP-D3(BJ) 5.4% on 14, CCSD(T) 1.2% on 14.", "On 16 measured thresholds of dissociative ionisation (of halomethanes, three hydrides and three carbonyls), ωB97M-V is off by a mean of 0.25 eV (2.1%), which passes the limit of 3% that was set beforehand, as do its trends. It had no case like this one, so this counts as unchecked.", "Vertical affinities and the other thresholds have no check of their own."], "check_of_the_search": "120 of these molecules, of up to 25 atoms, were drawn at random and calculated again from other starts, with twice the search. Of 63 main-group ones, 59 kept their ionisation energies and adiabatic affinity within 0.05 eV (about 0.5% of an ionisation energy), and in 1 a value changed by over 0.2 eV or only one search found the ion. Of 57 with a transition metal, 54 kept their ionisation energies and adiabatic affinity within 0.05 eV (about 0.5% of an ionisation energy), and in none a value changed by over 0.2 eV or only one search found the ion.", "check_in_a_second_code": "Psi4 1.11 repeated ωB97M-V's single points for 56 small molecules drawn at random, from its own first guess and with no search for the electronic state. Of 99 adiabatic ionisation energies and affinities, 88 agree within 0.02 eV (about 0.2% of an ionisation energy, or 1% of an affinity), and 9 differ by over 0.1 eV. In 8 of those Psi4's total energies are the higher, as they would be if it stopped in a higher state. The median difference is 0.3 meV. ", "doubts": ["Some of these results are doubtful; see the notes after them."], "ionisation": {"vertical_ionisation_energy": {"eV": {"ωB97M-V": 8.21, "PBE0-D3(BJ)": 8.29, "r²SCAN-D4": 8.58, "B2GP-PLYP-D3(BJ)": 9.2}, "agreement": "They agree on its sign, and span 0.99 eV (12% of ωB97M-V's).", "of_which_eV": {"spin–orbit": 0.0}}, "adiabatic_ionisation_energy": {"eV": {"ωB97M-V": 7.62, "PBE0-D3(BJ)": 7.84, "r²SCAN-D4": 8.3, "B2GP-PLYP-D3(BJ)": 8.88}, "agreement": "They agree on its sign, and span 1.26 eV (17% of ωB97M-V's).", "of_which_eV": {"zero-point": 0.0, "spin–orbit": 0.0}}, "the_ion's_relaxation_from_the_neutral's_structure_in_ωB97M-V_eV": -0.58, "the_orbital_that_is_emptied_in_ωB97M-V": {"percent_on": {"Co 3d": 88, "Co 4s": 8}, "rms_radius_Å": 0.9, "without_that_electron_it_is_a": "doublet"}}, "attachment": {"vertical_electron_affinity": {"eV": {"ωB97M-V": 1.38, "PBE0-D3(BJ)": 1.57, "r²SCAN-D4": 1.67, "B2GP-PLYP-D3(BJ)": 1.21}, "agreement": "They agree on its sign, and span 0.46 eV (33% of ωB97M-V's).", "of_which_eV": {"spin–orbit": 0.0}}, "adiabatic_electron_affinity": {"eV": {"ωB97M-V": 2.16, "PBE0-D3(BJ)": 2.32, "r²SCAN-D4": 2.55, "B2GP-PLYP-D3(BJ)": 1.42}, "agreement": "They agree on its sign, and span 1.13 eV (52% of ωB97M-V's).", "of_which_eV": {"zero-point": 0.08, "spin–orbit": 0.0}}, "anion's_vertical_detachment_energy": {"eV": {"ωB97M-V": 2.79, "PBE0-D3(BJ)": 2.9, "r²SCAN-D4": 3.21, "B2GP-PLYP-D3(BJ)": 2.59}, "agreement": "They agree on its sign, and span 0.62 eV (22% of ωB97M-V's).", "of_which_eV": {"spin–orbit": 0.0}}, "the_ion's_relaxation_from_the_neutral's_structure_in_ωB97M-V_eV": -0.7, "the_extra_electron's_orbital_in_the_relaxed_anion_in_ωB97M-V": {"percent_on": {"Co 3d": 70, "C 2p": 15, "O 2p": 7, "C 2s": 4}, "rms_radius_Å": 1.4, "without_that_electron_it_is_a": "triplet"}}, "breaking": {"a_threshold_is": "The least energy that an electron has to bring, for two parts at rest in their lowest forms. An ion can appear later than that, since no barrier or rate of breaking is calculated, and attachment happens only at the molecule's resonances, which aren't calculated either. A negative threshold means that the step gives out energy. To break a bond into neutrals or an ion pair, an electron usually has to excite the molecule first, which can take several eV more than the energy given. Only the breaks that are listed were calculated, and another, such as one within a ligand or the loss of H2 or HX, may need less.", "breaks": [{"parts": [{"species": "Co(CO)3", "name": "tricarbonylcobalt", "spins": {"Co(CO)3": "doublet", "Co(CO)3⁺": "triplet", "Co(CO)3⁻": "singlet"}, "in_ωB97M-V_eV": {"adiabatic ionisation energy": 6.86, "adiabatic electron affinity": 1.27}}, {"species": "CF3", "name": "trifluoromethyl radical", "spins": {"CF3": "doublet", "CF3⁺": "singlet", "CF3⁻": "singlet"}, "in_ωB97M-V_eV": {"adiabatic ionisation energy": 8.91, "adiabatic electron affinity": 1.84}}], "thresholds": [{"bond dissociation energy at 0 K": "Co(CF3)(CO)3 → Co(CO)3 + CF3", "eV": {"ωB97M-V": 2.07, "PBE0-D3(BJ)": 1.8, "r²SCAN-D4": 1.98, "B2GP-PLYP-D3(BJ)": 2.93}, "agreement": "They agree on its sign, and span 1.13 eV (55% of ωB97M-V's).", "of_which_eV": {"zero-point": -0.08, "spin–orbit": 0.0}}, {"dissociative ionisation": "e⁻ + Co(CF3)(CO)3 → Co(CO)3⁺ + CF3 + 2 e⁻", "eV": {"ωB97M-V": 8.93, "PBE0-D3(BJ)": 9.01, "r²SCAN-D4": 9.8, "B2GP-PLYP-D3(BJ)": 9.92}, "agreement": "They agree on its sign, and span 0.99 eV (11% of ωB97M-V's).", "of_which_eV": {"zero-point": -0.1, "spin–orbit": 0.0}, "dissociation_energy_of_Co(CF3)(CO)3⁺_into_these_in_ωB97M-V_eV": 1.31}, {"dissociative ionisation": "e⁻ + Co(CF3)(CO)3 → Co(CO)3 + CF3⁺ + 2 e⁻", "eV": {"ωB97M-V": 10.99, "PBE0-D3(BJ)": 10.88, "r²SCAN-D4": 11.11, "B2GP-PLYP-D3(BJ)": 12.0}, "agreement": "They agree on its sign, and span 1.12 eV (10% of ωB97M-V's).", "of_which_eV": {"zero-point": -0.01, "spin–orbit": 0.0}, "dissociation_energy_of_Co(CF3)(CO)3⁺_into_these_in_ωB97M-V_eV": 3.36}, {"dissociative attachment": "e⁻ + Co(CF3)(CO)3 → Co(CO)3⁻ + CF3", "eV": {"ωB97M-V": 0.8, "PBE0-D3(BJ)": 0.27, "r²SCAN-D4": -0.13, "B2GP-PLYP-D3(BJ)": -2.05}, "agreement": "They disagree on its sign, and span 2.85 eV (356% of ωB97M-V's).", "of_which_eV": {"zero-point": -0.08, "spin–orbit": 0.0}, "dissociation_energy_of_Co(CF3)(CO)3⁻_into_these_in_ωB97M-V_eV": 2.96}, {"dissociative attachment": "e⁻ + Co(CF3)(CO)3 → Co(CO)3 + CF3⁻", "eV": {"ωB97M-V": 0.24, "PBE0-D3(BJ)": 0.3, "r²SCAN-D4": 0.48, "B2GP-PLYP-D3(BJ)": 1.27}, "agreement": "They agree on its sign, and span 1.03 eV (429% of ωB97M-V's).", "of_which_eV": {"zero-point": -0.16, "spin–orbit": 0.0}, "dissociation_energy_of_Co(CF3)(CO)3⁻_into_these_in_ωB97M-V_eV": 2.39}, {"ion pair": "e⁻ + Co(CF3)(CO)3 → Co(CO)3⁺ + CF3⁻ + e⁻", "eV": {"ωB97M-V": 7.1, "PBE0-D3(BJ)": 7.52, "r²SCAN-D4": 8.29, "B2GP-PLYP-D3(BJ)": 8.26}, "agreement": "They agree on its sign, and span 1.19 eV (17% of ωB97M-V's).", "of_which_eV": {"zero-point": -0.18, "spin–orbit": 0.0}}]}, {"parts": [{"species": "Co(CF3)(CO)2", "name": "dicarbonyl(trifluoromethyl)cobalt", "spins": {"Co(CF3)(CO)2": "triplet", "Co(CF3)(CO)2⁺": "doublet", "Co(CF3)(CO)2⁻": "doublet"}, "in_ωB97M-V_eV": {"adiabatic ionisation energy": 7.94, "adiabatic electron affinity": 1.8}}, {"species": "CO", "name": "carbon monoxide", "spins": {"CO": "singlet", "CO⁺": "doublet"}, "in_ωB97M-V_eV": {"adiabatic ionisation energy": 14.21}, "notes": ["No form of CO⁻ was found that holds its electron and lies less than 1 eV above CO, in ωB97X-D3(BJ) and without zero-point energy."]}], "thresholds": [{"bond dissociation energy at 0 K": "Co(CF3)(CO)3 → Co(CF3)(CO)2 + CO", "eV": {"ωB97M-V": 0.81, "PBE0-D3(BJ)": 1.06, "r²SCAN-D4": 1.64, "B2GP-PLYP-D3(BJ)": 1.86}, "agreement": "They agree on its sign, and span 1.05 eV (130% of ωB97M-V's).", "of_which_eV": {"zero-point": -0.15, "spin–orbit": 0.0}}, {"dissociative ionisation": "e⁻ + Co(CF3)(CO)3 → Co(CF3)(CO)2⁺ + CO + 2 e⁻", "eV": {"ωB97M-V": 8.76, "PBE0-D3(BJ)": 9.12, "r²SCAN-D4": 9.65, "B2GP-PLYP-D3(BJ)": 10.14}, "agreement": "They agree on its sign, and span 1.38 eV (16% of ωB97M-V's).", "of_which_eV": {"zero-point": -0.1, "spin–orbit": 0.0}, "dissociation_energy_of_Co(CF3)(CO)3⁺_into_these_in_ωB97M-V_eV": 1.13}, {"dissociative ionisation": "e⁻ + Co(CF3)(CO)3 → Co(CF3)(CO)2 + CO⁺ + 2 e⁻", "eV": {"ωB97M-V": 15.03, "PBE0-D3(BJ)": 15.03, "r²SCAN-D4": 15.48, "B2GP-PLYP-D3(BJ)": 15.88}, "agreement": "They agree on its sign, and span 0.85 eV (6% of ωB97M-V's).", "of_which_eV": {"zero-point": -0.15, "spin–orbit": 0.0}, "dissociation_energy_of_Co(CF3)(CO)3⁺_into_these_in_ωB97M-V_eV": 7.4}, {"dissociative attachment": "e⁻ + Co(CF3)(CO)3 → Co(CF3)(CO)2⁻ + CO", "eV": {"ωB97M-V": -0.98, "PBE0-D3(BJ)": -0.88, "r²SCAN-D4": -0.71, "B2GP-PLYP-D3(BJ)": 0.61}, "agreement": "They disagree on its sign, and span 1.59 eV (162% of ωB97M-V's).", "of_which_eV": {"zero-point": -0.16, "spin–orbit": -0.01}, "dissociation_energy_of_Co(CF3)(CO)3⁻_into_these_in_ωB97M-V_eV": 1.17}, {"ion pair": "e⁻ + Co(CF3)(CO)3 → Co(CF3)(CO)2⁻ + CO⁺ + e⁻", "eV": {"ωB97M-V": 13.23, "PBE0-D3(BJ)": 13.1, "r²SCAN-D4": 13.12, "B2GP-PLYP-D3(BJ)": 14.64}, "agreement": "They agree on its sign, and span 1.54 eV (12% of ωB97M-V's).", "of_which_eV": {"zero-point": -0.16, "spin–orbit": -0.01}}]}], "notes": ["In ωB97M-V the lowest dissociative ionisation here is e⁻ + Co(CF3)(CO)3 → Co(CF3)(CO)2⁺ + CO + 2 e⁻, at 8.76 eV. Another is lower in PBE0-D3(BJ) and B2GP-PLYP-D3(BJ).", "In ωB97M-V the lowest dissociative attachment here is e⁻ + Co(CF3)(CO)3 → Co(CF3)(CO)2⁻ + CO, at -0.98 eV. Another is lower in B2GP-PLYP-D3(BJ)."]}, "structures": [{"species": "Co(CF3)(CO)3", "spin": "singlet", "spins_relaxed": ["singlet", "triplet"], "electronic_energies_of_other_low_spins_over_this_one_eV": {"triplet": {"ωB97M-V": 0.04, "PBE0-D3(BJ)": 0.09, "r²SCAN-D4": 0.4, "B2GP-PLYP-D3(BJ)": 0.8}}, "in_ωB97X-D3(BJ)": {"parts": [{"part": "Co", "count": 1, "Hirshfeld_charge_e": 0.0}, {"part": "CF3", "count": 1, "distances_Å": {"Co–C": 1.967}, "Hirshfeld_charge_e": -0.23}, {"part": "CO", "count": 2, "distances_Å": {"Co–C": 1.811}, "Hirshfeld_charge_e": 0.08}, {"part": "CO", "count": 1, "distances_Å": {"Co–C": 1.805}, "Hirshfeld_charge_e": 0.06}], "angles_degrees": {"C–Co–C": [87, 88, 94, 156, 175]}, "zero_point_energy_eV": 1.057, "atoms_Å": "Co 0.000 0.000 0.000; F -1.177 1.414 -2.127; C 0.031 1.233 -1.532; F 0.871 0.802 -2.523; F 0.482 2.487 -1.232; C -0.197 -1.334 -1.208; O -0.413 -2.156 -1.952; C -0.528 1.399 1.015; O -0.947 2.248 1.631; C 0.132 -1.125 1.406; O 0.237 -1.828 2.287"}}, {"species": "Co(CF3)(CO)3⁺", "spin": "doublet", "⟨S²⟩_in_ωB97M-V": 0.78, "spins_relaxed": ["doublet", "quartet"], "starts_relaxed": {"by the learned potential": 38, "by DFT": 5}, "in_ωB97X-D3(BJ)": {"parts": [{"part": "Co", "count": 1, "Hirshfeld_charge_e": 0.28, "Hirshfeld_spin": 1.11}, {"part": "CF3", "count": 1, "distances_Å": {"Co–C": 1.963}, "Hirshfeld_charge_e": -0.02, "Hirshfeld_spin": -0.1}, {"part": "CO", "count": 1, "distances_Å": {"Co–C": 1.925}, "Hirshfeld_charge_e": 0.25, "Hirshfeld_spin": -0.01}, {"part": "CO", "count": 1, "distances_Å": {"Co–C": 1.908}, "Hirshfeld_charge_e": 0.25, "Hirshfeld_spin": -0.01}, {"part": "CO", "count": 1, "distances_Å": {"Co–C": 1.982}, "Hirshfeld_charge_e": 0.25, "Hirshfeld_spin": 0.0}], "angles_degrees": {"C–Co–C": [84, 88, 94, 172, 178]}, "zero_point_energy_eV": 1.056, "atoms_Å": "Co 0.000 0.000 0.000; F -1.105 0.927 -2.283; C -0.014 1.204 -1.551; F 1.079 0.960 -2.292; F -0.031 2.514 -1.282; C 0.050 -1.399 -1.321; O 0.080 -2.207 -2.089; C -0.050 1.548 1.115; O -0.078 2.448 1.774; C 0.008 -1.258 1.531; O 0.012 -1.964 2.396"}}, {"species": "Co(CF3)(CO)3⁻", "spin": "doublet", "⟨S²⟩_in_ωB97M-V": 0.77, "starts_relaxed": {"by the learned potential": 18, "by DFT": 3}, "in_ωB97X-D3(BJ)": {"parts": [{"part": "Co", "count": 1, "Hirshfeld_charge_e": -0.1, "Hirshfeld_spin": 0.88}, {"part": "CF3", "count": 1, "distances_Å": {"Co–C": 2.027}, "Hirshfeld_charge_e": -0.47, "Hirshfeld_spin": 0.04}, {"part": "CO", "count": 2, "distances_Å": {"Co–C": 1.782}, "Hirshfeld_charge_e": -0.15, "Hirshfeld_spin": -0.01}, {"part": "CO", "count": 1, "distances_Å": {"Co–C": 1.802}, "Hirshfeld_charge_e": -0.13, "Hirshfeld_spin": 0.09}], "angles_degrees": {"C–Co–C": [101, 102, 117, 135]}, "zero_point_energy_eV": 0.981, "atoms_Å": "Co 0.000 0.000 0.000; F -0.594 1.708 -2.286; C 0.465 1.293 -1.490; F 1.382 0.815 -2.420; F 1.042 2.495 -1.096; C -0.751 -1.342 -0.899; O -1.291 -2.200 -1.443; C -1.064 0.997 1.023; O -1.794 1.604 1.673; C 0.929 -0.894 1.259; O 1.506 -1.470 2.070"}}], "notes_on_the_results": {"doubts": ["ωB97M-V lies 0.53 eV outside the other functionals' range for e⁻ + Co(CF3)(CO)3 → Co(CO)3⁻ + CF3 (and over 0.3 eV for 2 more thresholds), so the main value is unsure. In smaller compounds of transition metals where it did so, CCSD(T) usually lay towards the others.", "The double hybrid lies 1.92 eV outside the other functionals' range for e⁻ + Co(CF3)(CO)3 → Co(CO)3⁻ + CF3 (and over 0.6 eV for the vertical ionisation energy, the adiabatic electron affinity and 5 more thresholds). Either side may be wrong, as where one determinant describes a species badly.", "The triplet of Co(CF3)(CO)3 lies too close to its singlet to be sure of its spin.", "In the reference determinant of B2GP-PLYP-D3(BJ), Co(CF3)(CO)3⁻ is a mixture of spins (⟨S²⟩ is 1.49, against 0.75 for a pure doublet), which makes B2GP-PLYP-D3(BJ) less sure.", "In the reference determinant of B2GP-PLYP-D3(BJ), Co(CO)3 is a mixture of spins (⟨S²⟩ is 1.42, against 0.75 for a pure doublet), which makes B2GP-PLYP-D3(BJ) less sure.", "The methods disagree on the spin of Co(CF3)(CO)2: the singlet is lower in r²SCAN-D4 and B2GP-PLYP-D3(BJ), by up to 0.25 eV. The relaxed Co(CF3)(CO)2 is taken as the triplet in every method.", "In the reference determinant of B2GP-PLYP-D3(BJ), Co(CF3)(CO)2⁻ is a mixture of spins (⟨S²⟩ is 1.72, against 0.75 for a pure doublet), which makes B2GP-PLYP-D3(BJ) less sure.", "In the reference determinant of B2GP-PLYP-D3(BJ), Co(CF3)(CO)3⁻ at the neutral's structure is a mixture of spins (⟨S²⟩ is 0.99, against 0.75 for a pure doublet), which makes B2GP-PLYP-D3(BJ) less sure."]}, "run_times": ["ωB97X-D3(BJ) relaxations of a neutral species, with its vibrations, and its single points in four functionals and with spin–orbit coupling, and its ions at that structure, its Hartree–Fock orbitals and its dipole in small fields, in PySCF, 3 runs (7 to 11 atoms): 992 to 3,093 s each on 8 vCPUs (AMD EPYC).", "search over the ions' shapes, conformers and spins, with the learned potential OrbMol-v2, 4 runs (4 to 11 atoms): 17 to 58 s each on 4 vCPUs (AMD EPYC, Intel Xeon).", "ωB97X-D3(BJ) relaxations of a cation, with its vibrations, and its single points in four functionals and with spin–orbit coupling, in PySCF, 3 runs (7 to 11 atoms): 854 to 3,899 s each on 8 vCPUs (AMD EPYC).", "ωB97X-D3(BJ) relaxations of an anion, with its vibrations, and its single points in four functionals and with spin–orbit coupling, in PySCF, 3 runs (7 to 11 atoms): 1,098 to 3,696 s each on 8 vCPUs (AMD EPYC, Intel Xeon).", "ωB97X-D3(BJ) relaxations of a neutral species, with its vibrations, and its single points in four functionals and with spin–orbit coupling, and its ions at that structure, its Hartree–Fock orbitals and its dipole in small fields, in PySCF, 2 runs (2 to 4 atoms): 21 to 141 s each on 4 vCPUs (AMD EPYC).", "ωB97X-D3(BJ) relaxations of a cation, with its vibrations, and its single points in four functionals and with spin–orbit coupling, in PySCF, 3 runs (2 to 9 atoms): 26 to 904 s each on 4 vCPUs (AMD EPYC).", "ωB97X-D3(BJ) relaxations of an anion, with its vibrations, and its single points in four functionals and with spin–orbit coupling, in PySCF (4 atoms): 121 s on 4 vCPUs (AMD EPYC).", "search over shapes, conformers and spins, with the learned potential OrbMol-v2 (9 atoms): 27 s on 4 vCPUs (AMD EPYC).", "ωB97X-D3(BJ) relaxations of an anion, in PySCF (2 atoms): 14 s on 4 vCPUs (AMD EPYC)."]}